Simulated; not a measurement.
{"guest": "Ge", "face": "Al₃Ta(110)", "about": "Ge in place of Al, from the face inwards. That bears on whether it gathers at the face of a growing film of Al3Ta, or is buried in it. The face was cut from the crystal with a = 3.85, c = 8.55 Å, with Al outermost.", "method": "Plane-wave PAW DFT in VASP 6.6.1, with its usual datasets at 450 eV. rev-vdW-DF2 made the structures, from the proposals of the learned potential PET-MAD. RPBE, BEEF-vdW and r²SCAN+rVV10 are single points on those, with all lengths scaled to each one's own lattice. The face is an ideal one, in a small cell with no other defect, and energies are electronic unless they say otherwise. The slab is Al42Ta12, 10.8 Å thick with its lowest 18 atoms held, in a cell of 0.70 nm² by 24.4 Å. Its k-mesh is 3×3 for structures and 4×4 shifted for energies, which are extrapolated from a Gaussian smearing of 0.2 eV, and have a dipole correction. The slab's runs have no spin, and each state was tested for a magnet from one start in rev-vdW-DF2. Against rev-vdW-DF2's, lengths are +0.9% in RPBE, +0.2% in BEEF-vdW, -0.5% in r²SCAN+rVV10. The guest is counted from solid Ge, and the atom that it replaces from solid Al, which needn't be in equilibrium with this compound.", "search": "One Al atom was replaced in each of 4 of its planes, which belong to 2 unlike sublattices. Energies are compared within each. At each site, PET-MAD relaxed 32 starts up to 1.5 Å off the site, and DFT the lowest one or two that stayed within 2.4 Å of it and left the other atoms on theirs. Any structure in which whole planes of the film had slid was set aside, even if lower, since these values are for the unfaulted film. The guest may be lower between the atoms, on top of the face, or where a neighbour has filled the site, none of which is sought here, and nor is any barrier.", "known_errors": ["Our check against measurements, mostly quoted ones, had only lone atoms in pure metals, with no halogen and only two on a lattice site. It added the interstitials' zero-point energies. For the deepest H's energy against the enthalpy of solution in the bulk, in 14 cases (H), rev-vdW-DF2 was off by a mean 0.11 eV (24% of their mean size), and by 21% in the changes between them, which met our mark. The first figure is 42% in RPBE, 52% in BEEF-vdW and 23% in r²SCAN+rVV10. For the face's state against the deepest, beside the enthalpy of segregation, in 15 cases (C, S, Si and H), rev-vdW-DF2 was off by a mean 0.29 eV (23% of their mean size), and by 56% in the changes between them, which missed our mark. The first figure is 25% in RPBE, 25% in BEEF-vdW and 30% in r²SCAN+rVV10. Those on a lattice site were off by 0.70 eV (50%) and 0.75 eV (79%), against measurements that we had marked beforehand as weak.", "In random samples, the differences between a case's states and tops moved by a mean 0.01 eV (1% of their mean size) and at most 0.10 eV, in 174 cases, with two more k-points each way in rev-vdW-DF2. Lone atoms' formation energies then moved by a mean 0.01 eV (1% of their mean size) and at most 0.14 eV, in 171 cases. The Bader charges' grid wasn't tested.", "Our DFT code, a second code with its own datasets, differed on the energies between states and tops by a mean 0.02 eV (1% of their mean size) and at most 0.14 eV, in 122 cases, and in r²SCAN+rVV10 by a mean 0.02 eV (1% of their mean size) and at most 0.15 eV, in 122 cases. It didn't repeat the formation energies.", "On lattice sites, a larger slab moved those differences in rev-vdW-DF2 by a mean 0.11 eV (13% of their mean size) and at most 0.53 eV, in 18 cases, and the formation energies by a mean 0.09 eV (5% of their mean size) and at most 0.59 eV, in 20 cases.", "Between the atoms, a larger slab moved those differences in rev-vdW-DF2 by a mean 0.08 eV (4% of their mean size) and at most 0.37 eV, in 9 cases, and the formation energies by a mean 0.05 eV (4% of their mean size) and at most 0.20 eV, in 9 cases.", "With three times the starts, on the same potential, 1 of 119 states and 1 of 15 tops were new or over 0.05 eV lower."], "sites": [{"site_under_the_outermost_atoms_Å": 0.0, "sublattice": "A", "the_guest_lies": "in the site", "formation_energy_eV": {"rev-vdW-DF2": -0.06, "RPBE": -0.05, "BEEF-vdW": -0.05, "r²SCAN+rVV10": -0.07, "range": "0.02 eV, of values near zero", "signs": "agree"}, "energy_over_that_at_5.3_Å_eV": {"rev-vdW-DF2": -0.58, "RPBE": -0.64, "BEEF-vdW": -0.69, "r²SCAN+rVV10": -0.65, "range": "0.11 eV, 17% of their mean size", "signs": "agree"}, "in_rev-vdW-DF2": {"move_off_the_site_Å": 0.03, "height_over_the_clean_face's_outermost_atoms_Å": -0.03, "nearest_neighbours_Å": {"Al": [2.62, 2.72, 2.72, 2.76, 2.76], "Ta": [2.81, 2.81]}, "bader_charge_e": -1.28, "largest_move_of_a_film_atom_Å": 0.03, "it_and_its_neighbours_Å": "Ge 0.00 0.00 -0.03; Al 0.00 0.00 -2.65; Al 0.02 2.72 -0.02; Al -0.02 -2.72 -0.02; Al 2.16 1.36 -1.07; Al -2.16 -1.36 -1.07; Ta 2.13 -1.36 -1.27; Ta -2.13 1.36 -1.27"}}, {"site_under_the_outermost_atoms_Å": 1.1, "sublattice": "B", "the_guest_lies": "in the site", "formation_energy_eV": {"rev-vdW-DF2": 0.22, "RPBE": 0.28, "BEEF-vdW": 0.3, "r²SCAN+rVV10": 0.27, "range": "0.08 eV, 30% of their mean size", "signs": "agree"}, "energy_over_that_at_4.0_Å_eV": {"rev-vdW-DF2": -0.18, "RPBE": -0.19, "BEEF-vdW": -0.22, "r²SCAN+rVV10": -0.18, "range": "0.04 eV, 21% of their mean size", "signs": "agree"}, "in_rev-vdW-DF2": {"move_off_the_site_Å": 0.11, "height_over_the_clean_face's_outermost_atoms_Å": -0.94, "nearest_neighbours_Å": {"Ta": [2.68, 2.68, 2.99], "Al": [2.74, 2.74, 2.74, 2.74, 3.08, 3.08, 3.08, 3.08]}, "bader_charge_e": -1.04, "largest_move_of_a_film_atom_Å": 0.06, "it_and_its_neighbours_Å": "Ge 0.00 0.00 -0.94; Ta 0.00 2.66 -1.26; Ta 0.00 -2.66 -1.26; Al -2.19 -1.36 0.00; Al -2.19 1.36 0.00; Al 2.19 -1.36 0.00; Al 2.19 1.36 0.00; Ta 0.00 0.00 -3.93; Al -2.16 1.36 -2.65; Al 2.16 1.36 -2.65; Al -2.16 -1.36 -2.65; Al 2.16 -1.36 -2.65"}}, {"site_under_the_outermost_atoms_Å": 4.0, "sublattice": "B", "the_guest_lies": "in the site", "formation_energy_eV": {"rev-vdW-DF2": 0.4, "RPBE": 0.47, "BEEF-vdW": 0.52, "r²SCAN+rVV10": 0.45, "range": "0.12 eV, 26% of their mean size", "signs": "agree"}, "in_rev-vdW-DF2": {"move_off_the_site_Å": 0.01, "height_over_the_clean_face's_outermost_atoms_Å": -3.97, "nearest_neighbours_Å": {"Ta": [2.64, 2.66, 2.68, 2.68], "Al": [2.89, 2.89, 2.89, 2.89, 2.91, 2.91, 2.91, 2.91]}, "bader_charge_e": -0.91, "largest_move_of_a_film_atom_Å": 0.07, "it_and_its_neighbours_Å": "Ge 0.00 0.00 -3.97; Ta 0.00 0.00 -1.33; Ta 0.00 0.00 -6.63; Ta 0.00 2.68 -3.98; Ta 0.00 -2.68 -3.98; Al 2.18 -1.36 -2.64; Al 2.18 1.36 -2.64; Al -2.18 -1.36 -2.64; Al -2.18 1.36 -2.64; Al 2.17 1.36 -5.35; Al 2.17 -1.37 -5.35; Al -2.17 1.36 -5.35; Al -2.17 -1.37 -5.35"}}, {"site_under_the_outermost_atoms_Å": 5.3, "sublattice": "A", "the_guest_lies": "in the site", "formation_energy_eV": {"rev-vdW-DF2": 0.51, "RPBE": 0.59, "BEEF-vdW": 0.63, "r²SCAN+rVV10": 0.58, "range": "0.12 eV, 21% of their mean size", "signs": "agree"}, "in_rev-vdW-DF2": {"move_off_the_site_Å": 0.01, "height_over_the_clean_face's_outermost_atoms_Å": -5.33, "nearest_neighbours_Å": {"Al": [2.71, 2.73, 2.73, 2.73, 2.93, 2.93, 2.93, 2.93], "Ta": [2.84, 2.84, 2.85, 2.85]}, "bader_charge_e": -1.17, "largest_move_of_a_film_atom_Å": 0.06, "it_and_its_neighbours_Å": "Ge 0.00 0.00 -5.33; Al 0.00 0.00 -2.62; Al 0.00 -2.73 -5.34; Al 0.00 2.73 -5.34; Al 0.00 0.00 -8.07; Ta 2.12 1.34 -6.66; Ta -2.12 -1.34 -6.66; Ta 2.12 -1.34 -3.98; Ta -2.12 1.35 -3.98; Al 2.18 -1.38 -6.71; Al -2.18 1.38 -6.71; Al -2.18 -1.38 -3.95; Al 2.19 1.38 -3.95"}}], "run_times": ["rev-vdW-DF2 single points on a crystal at several volumes in VASP, 3 runs (1 to 4 atoms): 364 to 756 s each on 16 vCPUs (AMD EPYC).", "RPBE single points on a crystal at several volumes in VASP, 3 runs (1 to 4 atoms): 19 to 73 s each on 16 vCPUs (AMD EPYC).", "BEEF-vdW single points on a crystal at several volumes in VASP, 3 runs (1 to 4 atoms): 347 to 571 s each on 16 vCPUs (AMD EPYC).", "r²SCAN+rVV10 single points on a crystal at several volumes in VASP, 3 runs (1 to 4 atoms): 100 to 232 s each on 16 vCPUs (AMD EPYC).", "a search with the learned potential PET-MAD, 5 runs (54 atoms): 36 to 49 s each on 16 vCPUs (AMD EPYC, Intel Xeon).", "rev-vdW-DF2 relaxation of a slab in VASP, with the learned potential PET-MAD choosing the steps, 6 runs (54 atoms): 315 to 472 s each on 16 vCPUs (AMD EPYC).", "rev-vdW-DF2 single point on a slab in VASP, with Bader's charges by critic2, 5 runs (54 atoms): 288 to 604 s each on 16 vCPUs (AMD EPYC, Intel Xeon).", "RPBE, BEEF-vdW and r²SCAN+rVV10 single points on a slab in VASP, 5 runs (54 atoms): 1,109 to 2,420 s each on 16 vCPUs (AMD EPYC, Intel Xeon).", "rev-vdW-DF2 test for spin in VASP, 5 runs (54 atoms): 795 to 4,368 s each on 16 vCPUs (AMD EPYC, Intel Xeon)."]}